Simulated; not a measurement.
{"material": "amorphous SiO₂/largely crystalline HfO₂ with an oxide layer of 75% Sr and 25% Zr", "family": "dipole layers between amorphous silica and largely crystalline hafnia", "design": {"dopant": "Sr", "codopant": "Zr", "share": 25}, "added_cations_1e14_per_cm2": {"Sr": 5.44, "Zr": 1.81}, "method": "Learned potentials made this structure. NEP89 quenched the two films, and PET-MAD relaxed them, and then, with every mass set to 25 u, melted the middle of the stack at 5000 K, held it at 3200 K for 4.5 ps, cooled it to 1400 K in 9 ps and then to 100 K, and relaxed it. r²SCAN at 500 eV (PAW, Γ point, dipole correction) then relaxed it for up to 12 steps, towards 0.12 eV/Å. Atoms tagged 0 stayed where the potentials put them, and those tagged 2 moved as one body. The undoped stacks' and crystalline oxides' values were calculated beforehand in the DFT code, with the same PAW files. A threshold shift is the vacuum step of a blank, which is the same stack with a layer of HfO₂, less this stack's.", "check_against_measurements": "This method missed its check: for six elements, differences between mean shifts were 0.32 V off, where 0.25 was allowed and predicting no change gives 0.44. That supports a large change's direction, and not its size. The other quantities are unchecked. Measured with Sr alone, in other stacks: the most negative of five caps of unknown dose (Kirsch et al., Applied Physics Letters, 2008), whose shifts were 0.25 to 0.6 V in size (Sivasubramani et al., VLSI Symposium 2007). No measured shift was compared for Zr.", "limits": "There is no silicon channel, gate metal or fixed charge, and the layer was put at the interface by hand. The potentials have no explicit long-range electrostatics. PET-MAD's energies favour large dipoles more than r²SCAN's do, so it probably exaggerates differences between layers. The slab's free faces can set its gap. The melt's height is fixed by an assumed volume for each oxide, which the added thickness mostly repeats.", "note": "This is one small glass. Its step scatters from glass to glass by 0.6 to 1.2 V, depending on the layer, so only the mean of many is a prediction. A state's shares are as the DFT code divides it among the atoms, and another division would give other shares.", "zero_of_the_shifts": "The blank only adds HfO₂ to HfO₂, which should shift nothing, yet its vacuum step lies 0.26 ± 0.05 V from that of the stack with no layer, for an unknown cause. So the zero of these shifts is unsure by about that much, and those from the blank were mostly more negative than the measured ones.", "threshold_shift_of_all_cells_V": {"mean": -1.057, "standard_error": 0.075, "cells": 128, "mean_from_the_stack_with_no_layer": -0.793}, "r2SCAN": {"vacuum_step_hafnia_less_silica_eV": -0.811, "slab_gap_eV": 3.749, "highest_filled_state_shares": {"Si": 0.01, "O": 0.94, "Hf": 0.03, "Sr": 0.01, "Zr": 0.01}, "lowest_empty_state_shares": {"Si": 0.0, "O": 0.42, "Hf": 0.57, "Sr": 0.01, "Zr": 0.0}, "threshold_shift_V": -0.581, "largest_force_left_eV_per_angstrom": 0.065, "dopants": {"Sr": {"effective_coordination_number": 5.36, "oxygen_bond_angstrom": 2.519, "share_of_its_oxygens_on_Si": 0.39, "share_of_its_oxygens_on_Hf": 0.68}, "Zr": {"effective_coordination_number": 5.19, "oxygen_bond_angstrom": 2.075, "share_of_its_oxygens_on_Si": 0.18, "share_of_its_oxygens_on_Hf": 0.82}}, "Si_O_Si_bridges": 44, "oxygens_on_one_Si": 8, "O_O_bonds": 0}, "structure_from_the_learned_potentials": {"cell_angstrom": [10.5, 10.5, 29.0], "elements": "Si O O O O O O O O O Si Si O Si O O O O O Si O O Si Si Si O O Si O O O O O Si Si Si Si O O O Si O Si O O Si O Si O O O O O O O Si Si O O Si O Si Si O O Si O O O O O Si Hf Hf O Hf Hf O O O Hf O Hf O O O O O O O O O O O Hf Hf O O O O O O O O O O O Hf O O O Hf O Hf Hf O Hf O O Hf O Hf Hf O O Hf O O Hf O O Hf Hf O Hf O O O Hf O Hf O O Hf O Sr O O Zr O Sr Sr O O O Sr O O Sr Sr O Zr", "tags": "010010000000111110100001100110100011110101010110101010110010011000011110111212122212222222211122112221121221121212111212122211122111212111121221111111111111111111", "positions_angstrom": [[1.001, 0.464, 6.238], [0.762, 9.311, 10.027], [0.733, 9.462, 5.612], [10.414, 1.648, 5.897], [1.505, 10.412, 14.388], [9.079, 9.995, 8.576], [3.467, 5.588, 7.451], [7.79, 6.24, 5.25], [2.524, 7.428, 5.625], [0.857, 7.606, 7.563], [3.625, 1.691, 6.702], [9.263, 5.832, 5.833], [0.508, 3.785, 10.884], [4.08, 9.526, 11.769], [6.756, 1.519, 12.741], [6.907, 4.049, 11.88], [6.998, 6.637, 11.593], [1.061, 4.887, 7.8], [8.541, 10.415, 15.062], [0.24, 6.236, 8.193], [2.949, 3.075, 7.189], [9.174, 3.035, 7.93], [0.988, 7.881, 5.961], [7.702, 5.25, 11.178], [3.575, 2.993, 10.583], [4.939, 6.402, 5.302], [7.831, 2.153, 5.872], [0.856, 2.192, 10.992], [0.325, 6.284, 9.796], [4.55, 7.909, 7.382], [4.862, 2.143, 10.013], [6.599, 3.22, 7.93], [0.977, 0.293, 7.844], [2.572, 4.368, 8.063], [7.591, 2.533, 11.812], [0.062, 10.431, 9.191], [0.236, 5.377, 11.201], [7.475, 8.982, 10.406], [10.41, 6.859, 5.241], [5.519, 8.8, 12.104], [3.802, 6.824, 6.417], [7.824, 2.362, 10.178], [9.294, 2.764, 6.306], [7.881, 4.885, 9.582], [5.089, 1.95, 6.034], [6.36, 7.974, 11.004], [3.163, 4.26, 9.585], [7.906, 3.385, 8.907], [2.336, 1.993, 10.331], [3.947, 0.714, 7.936], [3.546, 0.285, 12.621], [9.305, 6.053, 7.457], [10.372, 1.294, 10.098], [6.349, 5.993, 7.412], [1.078, 6.009, 12.349], [3.462, 3.538, 13.788], [7.565, 9.588, 8.906], [6.233, 4.165, 5.476], [8.97, 2.553, 12.674], [6.339, 5.727, 5.806], [6.504, 0.295, 8.68], [4.969, 0.7, 9.219], [2.266, 0.924, 13.426], [2.498, 0.951, 5.79], [7.126, 8.416, 7.887], [6.422, 2.822, 6.343], [9.533, 4.225, 5.581], [9.199, 5.401, 11.768], [5.487, 7.393, 9.696], [3.68, 3.492, 12.142], [4.344, 10.034, 10.188], [5.906, 7.376, 8.118], [1.782, 10.433, 19.279], [9.16, 0.752, 19.602], [1.646, 0.272, 17.367], [8.834, 6.976, 23.331], [2.21, 5.002, 16.282], [1.83, 8.231, 21.746], [10.462, 9.696, 20.138], [1.833, 0.256, 21.941], [3.582, 9.643, 22.23], [5.332, 8.231, 21.748], [5.405, 5.331, 18.955], [0.086, 5.827, 23.754], [3.582, 3.02, 23.701], [8.833, 5.504, 21.945], [0.083, 8.266, 23.703], [5.331, 2.98, 21.745], [7.079, 3.019, 23.7], [7.082, 8.269, 23.706], [3.584, 0.58, 23.755], [4.186, 5.585, 17.168], [3.491, 9.558, 20.159], [1.729, 8.324, 18.508], [3.583, 4.391, 22.23], [0.083, 9.641, 22.233], [3.512, 4.445, 20.083], [3.135, 1.574, 19.486], [0.083, 3.018, 23.699], [7.082, 0.579, 23.759], [1.833, 2.981, 21.745], [9.269, 0.291, 17.739], [0.386, 1.757, 19.531], [3.583, 5.829, 23.757], [2.155, 3.332, 17.407], [8.832, 8.231, 21.748], [5.335, 0.255, 21.941], [0.164, 7.343, 17.222], [6.881, 5.036, 17.542], [5.332, 5.505, 21.942], [2.419, 7.078, 15.827], [7.082, 9.642, 22.235], [7.368, 9.54, 20.037], [1.834, 6.976, 23.328], [5.59, 2.114, 19.66], [6.705, 4.293, 20.139], [7.989, 1.734, 14.448], [8.832, 0.255, 21.946], [0.109, 8.628, 15.808], [5.333, 1.726, 23.328], [6.617, 7.035, 19.503], [8.832, 1.727, 23.33], [5.332, 6.976, 23.331], [7.081, 5.83, 23.755], [0.201, 5.559, 16.221], [3.415, 7.45, 17.496], [5.004, 8.631, 17.524], [0.083, 0.579, 23.755], [1.834, 1.728, 23.328], [1.807, 5.924, 18.143], [0.519, 4.544, 20.108], [1.655, 6.533, 19.966], [7.081, 4.392, 22.23], [6.398, 1.735, 15.898], [0.084, 4.392, 22.229], [3.978, 7.013, 19.47], [9.942, 2.049, 15.27], [7.574, 1.926, 19.425], [5.28, 8.85, 19.534], [1.835, 5.506, 21.938], [8.437, 7.809, 19.653], [3.579, 8.27, 23.7], [8.832, 2.98, 21.746], [1.973, 3.212, 19.406], [10.234, 6.881, 19.606], [7.125, 9.981, 16.907], [3.083, 2.02, 14.336], [5.452, 0.327, 18.82], [10.434, 0.232, 15.932], [4.678, 4.009, 14.73], [10.102, 4.22, 14.092], [1.471, 7.954, 13.718], [8.775, 7.933, 17.738], [2.993, 8.38, 11.837], [1.163, 1.731, 12.527], [3.731, 1.438, 16.82], [7.788, 3.766, 15.01], [5.156, 3.178, 18.093], [8.772, 4.124, 18.871], [2.578, 8.047, 9.578], [2.178, 4.388, 14.333], [6.183, 3.788, 16.097]]}, "structure_after_r2SCAN": {"cell_angstrom": [10.5, 10.5, 29.0], "elements": "Si O O O O O O O O O Si Si O Si O O O O O Si O O Si Si Si O O Si O O O O O Si Si Si Si O O O Si O Si O O Si O Si O O O O O O O Si Si O O Si O Si Si O O Si O O O O O Si Hf Hf O Hf Hf O O O Hf O Hf O O O O O O O O O O O Hf Hf O O O O O O O O O O O Hf O O O Hf O Hf Hf O Hf O O Hf O Hf Hf O O Hf O O Hf O O Hf Hf O Hf O O O Hf O Hf O O Hf O Sr O O Zr O Sr Sr O O O Sr O O Sr Sr O Zr", "tags": "010010000000111110100001100110100011110101010110101010110010011000011110111212122212222222211122112221121221121212111212122211122111212111121221111111111111111111", "positions_angstrom": [[1.001, 0.464, 6.238], [0.764, 9.26, 9.994], [0.733, 9.462, 5.612], [10.414, 1.648, 5.897], [1.69, 10.278, 14.191], [9.079, 9.995, 8.576], [3.467, 5.588, 7.451], [7.79, 6.24, 5.25], [2.524, 7.428, 5.625], [0.857, 7.606, 7.563], [3.625, 1.691, 6.702], [9.263, 5.832, 5.833], [0.53, 3.753, 10.78], [4.16, 9.469, 11.681], [6.918, 1.403, 12.664], [7.015, 3.976, 11.902], [7.035, 6.585, 11.608], [1.061, 4.887, 7.8], [8.821, 10.235, 14.817], [0.24, 6.236, 8.193], [2.949, 3.075, 7.189], [9.174, 3.035, 7.93], [0.988, 7.881, 5.961], [7.762, 5.205, 11.204], [3.61, 2.951, 10.494], [4.939, 6.402, 5.302], [7.831, 2.153, 5.872], [0.892, 2.167, 10.936], [0.332, 6.286, 9.788], [4.55, 7.909, 7.382], [4.9, 2.106, 9.96], [6.599, 3.22, 7.93], [0.977, 0.293, 7.844], [2.572, 4.368, 8.063], [7.703, 2.465, 11.761], [0.066, 10.398, 9.18], [0.284, 5.329, 11.153], [7.506, 8.943, 10.391], [10.41, 6.859, 5.241], [5.579, 8.758, 12.093], [3.802, 6.824, 6.417], [7.841, 2.32, 10.128], [9.294, 2.764, 6.306], [7.9, 4.872, 9.597], [5.089, 1.95, 6.034], [6.413, 7.92, 10.995], [3.201, 4.257, 9.561], [7.906, 3.385, 8.907], [2.354, 1.976, 10.221], [3.947, 0.714, 7.936], [3.658, 0.284, 12.44], [9.305, 6.053, 7.457], [10.39, 1.246, 10.097], [6.349, 5.993, 7.412], [1.194, 5.896, 12.277], [3.645, 3.424, 13.658], [7.565, 9.588, 8.906], [6.233, 4.165, 5.476], [9.137, 2.47, 12.522], [6.339, 5.727, 5.806], [6.504, 0.295, 8.68], [4.984, 0.671, 9.186], [2.401, 0.874, 13.297], [2.498, 0.951, 5.79], [7.126, 8.416, 7.887], [6.422, 2.822, 6.343], [9.533, 4.225, 5.581], [9.268, 5.383, 11.76], [5.522, 7.344, 9.699], [3.81, 3.418, 12.03], [4.41, 9.946, 10.102], [5.906, 7.376, 8.118], [2.08, 10.209, 19.034], [9.453, 0.553, 19.373], [1.944, 0.057, 17.128], [9.147, 6.738, 23.064], [2.507, 4.808, 16.108], [2.143, 7.992, 21.479], [10.753, 9.466, 19.877], [2.146, 0.017, 21.674], [3.896, 9.404, 21.963], [5.645, 7.992, 21.481], [5.688, 5.157, 18.743], [0.399, 5.588, 23.487], [3.895, 2.781, 23.434], [9.146, 5.265, 21.678], [0.396, 8.028, 23.436], [5.644, 2.742, 21.478], [7.392, 2.78, 23.434], [7.395, 8.03, 23.439], [3.897, 0.341, 23.488], [4.483, 5.399, 16.932], [3.808, 9.352, 19.898], [2.03, 8.121, 18.293], [3.896, 4.153, 21.963], [0.396, 9.403, 21.966], [3.814, 4.228, 19.83], [3.438, 1.355, 19.215], [0.396, 2.78, 23.432], [7.395, 0.341, 23.492], [2.146, 2.743, 21.478], [9.529, 0.056, 17.524], [0.705, 1.521, 19.28], [3.896, 5.59, 23.49], [2.466, 3.118, 17.17], [9.145, 7.992, 21.481], [5.648, 0.017, 21.674], [0.456, 7.143, 17.029], [7.148, 4.89, 17.32], [5.645, 5.267, 21.675], [2.632, 6.906, 15.652], [7.395, 9.403, 21.968], [7.687, 9.349, 19.786], [2.147, 6.737, 23.061], [5.93, 1.928, 19.406], [7.006, 4.074, 19.879], [8.24, 1.574, 14.316], [9.145, 0.016, 21.679], [0.347, 8.457, 15.631], [5.646, 1.488, 23.062], [6.924, 6.848, 19.255], [9.146, 1.488, 23.063], [5.645, 6.738, 23.064], [7.394, 5.591, 23.488], [0.459, 5.344, 16.092], [3.706, 7.262, 17.27], [5.288, 8.442, 17.278], [0.396, 0.34, 23.488], [2.147, 1.49, 23.061], [2.141, 5.725, 17.93], [0.82, 4.33, 19.853], [1.968, 6.321, 19.736], [7.394, 4.154, 21.963], [6.662, 1.565, 15.716], [0.397, 4.154, 21.962], [4.282, 6.816, 19.232], [10.191, 1.881, 15.128], [7.904, 1.75, 19.158], [5.598, 8.673, 19.282], [2.148, 5.268, 21.671], [8.748, 7.618, 19.382], [3.892, 8.031, 23.433], [9.145, 2.742, 21.479], [2.27, 2.977, 19.164], [10.528, 6.664, 19.294], [7.412, 9.693, 16.619], [3.255, 1.918, 14.225], [5.788, 0.137, 18.563], [10.694, 0.046, 15.756], [4.884, 3.88, 14.562], [10.327, 4.083, 14.0], [1.617, 7.813, 13.608], [9.034, 7.729, 17.47], [3.075, 8.328, 11.748], [1.293, 1.737, 12.46], [4.056, 1.212, 16.627], [8.051, 3.619, 14.882], [5.457, 2.992, 17.854], [9.077, 3.981, 18.574], [2.595, 8.03, 9.52], [2.366, 4.282, 14.156], [6.419, 3.638, 15.915]]}, "run_times": ["melt and quench of 2 cells with the learned potential PET-MAD, 64 runs (162 atoms): 3,407 to 6,170 s each on 4 vCPUs (AMD EPYC).", "r²SCAN relaxation, 128 runs (162 atoms): 111 to 1,262 s each on 16 vCPUs (AMD EPYC, Intel Xeon).", "HSE06 single point, 4 runs (162 atoms): 439 to 702 s each on 16 vCPUs (AMD EPYC)."]}